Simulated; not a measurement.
{"material": "amorphous Zn₇₅Al₁₁Hf₉In₅ oxide", "family": "amorphous oxide semiconductors", "design": {"base": "Zn", "second": "In", "second_percent": 5, "third": "Al", "third_percent": 11, "fourth": "Hf", "fourth_percent": 9}, "nominal_atomic_percent": {"Al": 5.07, "Hf": 4.15, "In": 2.3, "O": 53.92, "Zn": 34.56}, "method": "One cell of this glass, which learned potentials quenched from the melt and DFT then relaxed. One cell's values scatter about the glass's. Springs kept the hot anions from pairing. So fast a quench leaves more disorder than a real glass has, and the composition may really crystallise or unmix. VASP then calculated the cells in r²SCAN+rVV10 at one k-point, without spin. A cell counts as relaxed if no force is over 0.15 eV/Å. A learned potential proposes how the ions follow a strain or a field, and directions in which it slides are pinned. That can leave one cell's modulus a fifth too high. The moduli are Voigt's averages, an upper bound. Neighbours are counted within 1.32 times the cation's usual distance to its three nearest anions, and their means are over the cations. The mean bond length averages each kind of bond's median. The formation energy is from the elements' crystals and molecules, whose runs had their own cutoff and k-meshes, with no correction. The electrons' responses are plain r²SCAN's. The spectrum is of independent electrons on a finer mesh, with the empty bands raised by HSE06's shift. Tauc's line is fitted where α is 30,000 to 200,000 per cm, and no gap is given where it ends well below the cells' lowest transitions. The index is at 633 nm, from ε∞ in a finite field, with that spectrum's dispersion.", "check_against_measurements": {"summary": "Against measurements on dense films and bulk glasses of oxides and oxynitrides, this method's mean error, and its root-mean-square error in a change, were: density 1% low and 5% (45 cases); Young's modulus 18% low and 21% (29 cases); index 1% high and 3% (34 cases); dielectric constant κ 3% low and 37% (76 cases); Tauc gap 13% low and 23% (31 cases, and 1 with no value). Over amorphous materials of all sorts, they were 1% high and 2% for 50 bond lengths, and 1% high and 13% for 53 coordination numbers. No formation energy or thermal conductivity was compared.", "properties": {"density": {"bar": "met", "least_change_taken_as_resolved": "12%"}, "Young's modulus": {"bar": "missed, with an error in a change of 21% (23% among films), against a bar of 11% and 64% for predicting no change", "least_change_taken_as_resolved": "26%"}, "refractive index": {"bar": "missed, with an error in a change of 4.1% among films, against a bar of 3.5% and 19% for predicting no change", "least_change_taken_as_resolved": "7%"}, "dielectric constant κ": {"bar": "missed, with an error in a change of 37% (45% among films), against a bar of 15% and 90% for predicting no change", "least_change_taken_as_resolved": "57%"}, "mean bond length": {"bar": "missed, with an error in a change of 2.7% among films, against a bar of 2% and 22% for predicting no change", "least_change_taken_as_resolved": "4%"}, "mean coordination number": {"bar": "missed, with an error in a change of 13% (15% among films), against a bar of 10% and 69% for predicting no change", "least_change_taken_as_resolved": "17%"}}}, "atoms_in_the_cell": {"Al": 5, "Hf": 4, "In": 3, "O": 55, "Zn": 35}, "density_g_per_cm3": 5.694, "youngs_modulus_gpa": 102.216, "mean_coordination": 4.447, "mean_bond_length_angstrom": 1.993, "formation_energy_ev_per_atom": -2.003, "bulk_modulus_gpa": 107.703, "shear_modulus_gpa": 38.088, "failures": [], "structure_from_the_learned_potential": {"cubic_cell_side_angstrom": 10.849, "positions_angstrom": {"Al": [[0.009, 6.671, 2.185], [9.323, 5.043, 10.661], [3.598, 1.853, 1.533], [10.193, 5.122, 7.639], [2.352, 4.382, 3.214]], "Hf": [[8.15, 10.405, 5.606], [0.665, 10.522, 5.824], [4.339, 5.115, 0.432], [6.73, 3.195, 0.7]], "In": [[7.687, 6.921, 1.541], [8.252, 6.359, 5.191], [6.78, 0.253, 1.907]], "O": [[6.857, 6.757, 3.53], [4.371, 1.327, 5.721], [8.623, 4.351, 4.605], [9.504, 8.009, 1.772], [9.715, 3.486, 7.345], [2.429, 2.805, 2.394], [7.733, 1.632, 5.708], [0.819, 5.537, 6.76], [1.015, 8.118, 3.009], [2.899, 6.559, 4.59], [0.853, 5.268, 3.124], [9.96, 6.855, 4.137], [6.613, 1.258, 10.755], [8.943, 6.296, 7.223], [7.575, 8.39, 5.557], [4.597, 0.626, 2.312], [2.354, 7.583, 9.224], [4.851, 6.938, 10.64], [2.366, 3.565, 4.797], [6.335, 5.136, 1.406], [7.241, 2.374, 2.401], [10.542, 5.223, 9.404], [2.969, 1.242, 10.779], [1.239, 8.465, 5.873], [1.91, 10.519, 7.476], [4.821, 1.78, 8.297], [9.776, 10.185, 6.914], [6.565, 8.844, 1.615], [4.674, 3.098, 0.881], [10.311, 2.433, 3.6], [4.733, 9.19, 4.657], [8.582, 9.228, 9.497], [2.126, 0.008, 4.325], [8.157, 6.371, 10.323], [3.986, 7.927, 6.994], [3.64, 5.374, 2.352], [10.488, 1.182, 9.533], [5.791, 4.41, 9.782], [2.837, 4.609, 10.085], [4.99, 9.7, 9.818], [2.001, 2.595, 7.987], [0.398, 1.635, 5.976], [9.577, 5.41, 1.54], [6.689, 10.354, 7.161], [9.912, 10.398, 4.336], [3.961, 4.456, 6.908], [0.875, 0.458, 1.87], [3.137, 8.763, 1.505], [6.405, 7.686, 8.275], [7.143, 10.48, 3.855], [1.206, 6.662, 0.827], [8.554, 3.454, 10.672], [8.848, 0.217, 1.182], [5.68, 4.03, 4.539], [0.404, 9.554, 10.304]], "Zn": [[9.933, 4.254, 3.123], [1.854, 9.862, 2.586], [1.934, 4.008, 6.654], [9.962, 0.806, 2.658], [2.704, 7.142, 2.586], [3.039, 8.498, 5.102], [7.232, 2.949, 4.249], [6.76, 9.64, 9.016], [10.021, 8.695, 3.587], [8.911, 1.526, 10.573], [1.424, 5.944, 9.863], [1.776, 8.393, 0.098], [3.807, 6.172, 6.245], [3.155, 1.106, 7.287], [8.464, 7.557, 8.529], [6.052, 1.302, 6.773], [1.041, 0.496, 10.835], [4.871, 8.791, 0.739], [10.204, 10.173, 8.755], [5.794, 8.631, 6.491], [9.559, 2.752, 5.543], [0.077, 2.131, 7.913], [6.347, 8.662, 3.691], [4.808, 3.691, 8.365], [4.217, 3.198, 5.284], [1.987, 8.554, 7.673], [4.322, 7.968, 8.967], [9.501, 9.358, 0.425], [6.416, 6.185, 9.453], [0.849, 6.588, 5.08], [5.563, 5.34, 3.249], [4.853, 0.765, 9.94], [1.367, 1.907, 3.913], [4.226, 0.164, 4.168], [2.506, 2.794, 9.779]]}}, "structure_relaxed_by_dft": {"cubic_cell_side_angstrom": 10.835, "positions_angstrom": {"Al": [[0.002, 6.662, 2.189], [9.313, 5.044, 10.642], [3.59, 1.845, 1.523], [10.19, 5.128, 7.631], [2.34, 4.369, 3.201]], "Hf": [[8.132, 10.394, 5.606], [0.661, 10.495, 5.813], [4.344, 5.103, 0.441], [6.731, 3.186, 0.678]], "In": [[7.667, 6.91, 1.53], [8.23, 6.352, 5.186], [6.785, 0.252, 1.902]], "O": [[6.85, 6.75, 3.517], [4.378, 1.333, 5.709], [8.608, 4.35, 4.605], [9.481, 7.989, 1.769], [9.72, 3.491, 7.33], [2.421, 2.804, 2.369], [7.736, 1.628, 5.72], [0.83, 5.547, 6.754], [0.995, 8.113, 3.009], [2.887, 6.566, 4.572], [0.848, 5.262, 3.122], [9.931, 6.844, 4.116], [6.638, 1.244, 10.719], [8.931, 6.285, 7.207], [7.564, 8.38, 5.558], [4.608, 0.633, 2.301], [2.355, 7.57, 9.221], [4.856, 6.927, 10.639], [2.364, 3.559, 4.783], [6.333, 5.115, 1.406], [7.239, 2.368, 2.394], [10.537, 5.228, 9.391], [2.962, 1.226, 10.766], [1.218, 8.455, 5.87], [1.9, 10.507, 7.477], [4.809, 1.78, 8.291], [9.756, 10.171, 6.906], [6.567, 8.849, 1.614], [4.674, 3.077, 0.866], [10.302, 2.439, 3.592], [4.726, 9.18, 4.655], [8.576, 9.222, 9.485], [2.133, 10.835, 4.325], [8.151, 6.372, 10.304], [3.961, 7.923, 6.986], [3.642, 5.346, 2.356], [10.47, 1.178, 9.526], [5.8, 4.392, 9.778], [2.847, 4.592, 10.072], [4.983, 9.681, 9.805], [1.995, 2.581, 7.973], [0.411, 1.627, 5.962], [9.566, 5.404, 1.535], [6.671, 10.343, 7.157], [9.896, 10.398, 4.333], [3.935, 4.459, 6.911], [0.875, 0.466, 1.873], [3.134, 8.757, 1.519], [6.394, 7.666, 8.25], [7.114, 10.486, 3.86], [1.219, 6.653, 0.844], [8.561, 3.45, 10.655], [8.839, 0.212, 1.188], [5.699, 4.044, 4.574], [0.404, 9.537, 10.292]], "Zn": [[9.903, 4.249, 3.109], [1.844, 9.849, 2.594], [1.91, 3.986, 6.64], [9.942, 0.817, 2.654], [2.691, 7.123, 2.571], [3.024, 8.496, 5.086], [7.228, 2.936, 4.245], [6.756, 9.633, 9.01], [9.979, 8.69, 3.58], [8.877, 1.51, 10.546], [1.437, 5.932, 9.863], [1.783, 8.385, 0.102], [3.774, 6.165, 6.23], [3.153, 1.101, 7.263], [8.454, 7.563, 8.496], [6.05, 1.316, 6.784], [1.04, 0.497, 10.82], [4.867, 8.78, 0.748], [10.201, 10.151, 8.74], [5.767, 8.629, 6.48], [9.563, 2.753, 5.529], [0.073, 2.109, 7.898], [6.341, 8.65, 3.689], [4.783, 3.697, 8.369], [4.215, 3.209, 5.288], [1.988, 8.545, 7.67], [4.324, 7.945, 8.96], [9.494, 9.341, 0.428], [6.412, 6.169, 9.43], [0.831, 6.584, 5.066], [5.554, 5.325, 3.25], [4.845, 0.758, 9.93], [1.372, 1.898, 3.897], [4.24, 0.173, 4.16], [2.502, 2.78, 9.76]]}}, "run_times": ["melt and quench on the learned potential PET-MAD-S 1.6 (with VASP's single points, to correct its pressure), 6 runs (100 to 102 atoms): 1,753 to 4,177 s each on 16 vCPUs (AMD EPYC, Intel Xeon).", "r²SCAN+rVV10 relaxation in VASP, 6 runs (100 to 102 atoms): 816 to 5,909 s each on 16 vCPUs (AMD EPYC).", "r²SCAN response to a field in VASP, 4 runs (100 to 102 atoms): 1,626 to 3,275 s each on 16 vCPUs (AMD EPYC).", "r²SCAN+rVV10 force constants in VASP, 4 runs (100 to 102 atoms): 1,422 to 2,838 s each on 16 vCPUs (AMD EPYC, Intel Xeon).", "r²SCAN+rVV10 elastic constants in VASP, 6 runs (100 to 102 atoms): 2,760 to 4,492 s each on 16 vCPUs (AMD EPYC, Intel Xeon).", "HSE06 levels in VASP, 4 runs (100 to 102 atoms): 181 to 861 s each on 16 vCPUs (AMD EPYC).", "r²SCAN optical spectrum in VASP, 4 runs (100 to 102 atoms): 1,475 to 2,369 s each on 16 vCPUs (AMD EPYC)."]}